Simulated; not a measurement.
{"formula": "LaCu2Zn3", "space_group": "P6/mmm", "property": "orbital make-up of the electronic states", "method": {"name": "r²SCAN, with Löwdin's projections of the states", "program": "our DFT code", "known_error": "In our tests on 61 crystals, our DFT code and VASP agreed within 0.05 eV on a centre and 1 point on a share nine times in ten, but another choice of orbitals often changes a share by 10 to 60% of itself, and typically moves a centre by 0.1 eV, or by 0.3 for an early metal's d and 0.7 for a metal's p."}, "notes": ["Our DFT code projects the states on free atoms' orbitals, made orthogonal by Löwdin's method, and our own script averages over energy, so counts and shares are approximate.", "A shell's centre is the mean energy of the middle 80% of its filled states, over all its element's atoms, and its marks are the means around their 10% and 90% points. Its count includes its share of the bonds, so a formally empty shell has one too.", "In our tests against measurement (in arXiv:1505.05245 and arXiv:2007.11150), r²SCAN put the d states of Zn and Cd 1.6 to 3.2 eV too high.", "Energies are from the Fermi level, and states are counted down to −12 eV, or −17 for La 5d and Zn 3d. A shell may have gaps between its marks, so its centre is a mean and needn't be a level. Weight in a distant band can pull a mark far out, and the centre too.", "Densities of states are of both spins, and are converged to about 5%, except beside narrow peaks and in dips. Those at the Fermi level are averaged over about 0.1 eV, so beside a steep edge they take in its tail.", "The d shell of La is wide enough to take in part of the neighbours' states, so its weight in the filled states and at the Fermi level can be too high.", "The f shell of La is empty in the free atom, so its count is mixed in from other states, and its weight in the filled states and at the Fermi level depends much on the projection."], "caution": "Some of these results are doubtful; see the notes after them.", "structure": {"cell": {"a": 5.257, "c": 4.216}, "sites": [["La", "1a", 0, 0, 0], ["Cu", "2c", "1/3", "2/3", 0], ["Zn", "3g", 0.5, 0, 0.5]], "relaxed_in": "r²SCAN", "starting_structure": "a calculated one from the Open Quantum Materials Database"}, "values": {"filled_shells": {"La 5d": {"electrons_per_atom": 3.0, "centre_eV": -2.09, "lower_mark_eV": -6.2, "upper_mark_eV": -0.2}, "La 4f": {"electrons_per_atom": 0.2, "centre_eV": -1.93, "lower_mark_eV": -5.1, "upper_mark_eV": -0.2}, "Cu 3d": {"electrons_per_atom": 9.8, "centre_eV": -3.17, "lower_mark_eV": -3.8, "upper_mark_eV": -2.5}, "Zn 3d": {"electrons_per_atom": 10.0, "centre_eV": -7.39, "lower_mark_eV": -7.9, "upper_mark_eV": -7.0}}, "states_at_the_fermi_level_per_eV_per_atom": 0.47, "mean_states_per_eV_per_atom_in_ranges_from_the_fermi_level": {"−1.5 to 0 eV": 0.46, "−0.3 to 0 eV": 0.5, "0 to 0.3 eV": 0.44, "0 to 1.5 eV": 0.35}, "shares_at_the_fermi_level_percent": {"La 5d": 39, "Cu 3d": 7, "La 4f": 4, "Zn 3d": 1, "the rest": 49}, "states_at_the_fermi_level_per_eV_per_atom_of_its_element": {"La 5d": 1.11, "La 4f": 0.12, "Cu 3d": 0.094, "Zn 3d": 0.009}}, "ground_state": {"method": "r²SCAN", "program": "our DFT code", "energy_above_hull_meV_per_atom": 0, "magnetic_order": "none"}, "notes_on_the_results": {"notes": ["Within 1.5 eV of the Fermi level the density of states, per eV and atom and averaged over about 0.1 eV, is highest (0.52) at −0.85 eV. It stays above half of that from −1.78 to +1.23 eV, which reaches beyond those 1.5 eV. Within 1.5 eV of the Fermi level it is lowest (0.24) at +1.35 eV.", "The rest of the states lies in shells that aren't named, such as most elements' outer s, or in no orbital, as between the atoms. At the Fermi level it is so large that the named shells are a poor description. Most metals' empty p shells aren't projected on, so their neighbours' counts and shares take in part of that weight."]}, "run_times": {"this_property": ["Our DFT code, r²SCAN single point with density of states (6 atoms, 576 k-points, 3,600-point k-mesh for the density of states): 25 s on 4 vCPUs (AMD EPYC)."]}}